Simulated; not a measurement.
{"property": "capture of carriers at a defect's level", "host": "β-Si₃N₄", "formula": "Si3N4", "space_group": "P6_3/m", "defect": "Ge on a site of Si next to Mg on a site of Si", "symbol": "Ge_Si–Mg_Si", "level": "(0/-1)", "series": ["Capture at the levels of Ge_Si–Mg_Si in β-Si₃N₄", "Capture at the (0/-1) level of Ge_Si in β-Si₃N₄, alone and with a neighbouring defect", "Capture at the (0/-1) level of Mg_Si in β-Si₃N₄, alone and with a neighbouring defect"], "method": "Every value is calculated by DFT, and not measured, in our plane-wave PAW DFT code. Each is under its method's name: the screened hybrid HSE06; DD-r²SCAN, which is r²SCAN with a share of 1/ε∞ = 0.248 of unscreened exact exchange; the middle-range hybrid HISS; or plain r²SCAN, whose gap is too narrow. The cell has 168 sites, on r²SCAN's lattice, with one mean-value k-point and smooth cutoffs centred on 480 eV (HSE06 and HISS) and 510 eV (DD-r²SCAN and r²SCAN). Each charge's start came from a search of many sites, shapes and spins in r²SCAN and HSE06, on an earlier build. HSE06 relaxed those starts. To find two states that a downhill path joins, one charge's structure is then given the other charge and relaxed. Each method relaxed both states at those spins, and followed each along the line through the minima, with closed shells kept unpolarised. Lower electronic states were searched for at both minima's structures, and not at the other points. The points take a looser SCF tolerance than the default, which moved a test's energy by under 0.2 meV. Where the carrier leaves its orbital on the defect, the difference of the two curves is extended as a straight line. Levels have Kumagai and Oba's correction (Phys. Rev. B 89, 195205), and count from that method's own band edges. The ions beyond the cell are added, as a second vibration that a point charge displaces, to the relaxation energies, Huang–Rhys factors, light, barriers and cross-sections. Cross-sections follow Alkauskas, Yan and Van de Walle (Phys. Rev. B 90, 075202), on each method's anharmonic curves. All take HSE06's electron–phonon coupling with the bands within 26 meV of the edge, uncorrected for the cell's charge, and a point charge's Sommerfeld factor at HSE06's harmonic mean mass. That analysis is by our own code. There is no spin–orbit coupling, dispersion term, vibrational entropy or narrowing of the gap by vibrations.", "lab_check": {"result": "This kind missed most of the marks that were set before it was compared with measurements. Only its levels passed. The figures are HSE06's, mostly for Si, Ge and GaN, and no gate oxide or silicon nitride was checked.", "levels": "Passed in HSE06 and DD-r²SCAN, and missed in the other two. 55 of 57 were found, and missed by 0.13 eV on average (10% of the gap), and by up to 0.67. DD-r²SCAN's missed by 0.13, HISS's by 0.18 and r²SCAN's by 0.28. Differences within a host missed by 0.14 eV, which is 90% of their mean size, though those over 0.2 eV had the right sign in 93% of pairs. The only three in oxides (Ga₂O₃ and ZnO) were all about 0.4 eV too shallow (34 to 71% of their depth). HSE06's gaps of GaN and AlN are 8% too narrow, and the other hybrids' 5 to 16% too wide. Oxides' gaps may be further off.", "relaxation_energies": "Missed. 20 were too large by 0.17 eV on average (53% of the measured mean), as an offset and not a factor, and the other hybrids' were larger still. In GaN about 0.07 eV of that comes from how the measured ones are defined. Changes within a host were good to 28%, and those over 0.1 eV had the right sign in 96% of pairs. Ten phonon energies were 37% too low, largely as they leave out the ions beyond the cell.", "light": "Missed. All 16 energies were too low, by 0.45 eV on average (17%; DD-r²SCAN's missed by 12% and HISS's by 11%) and by up to 1.3 in ZnO, though changes over 0.2 eV within a host all had the right sign. Ten widths in GaN were within 11% on average, but their order was unreliable.", "cross_sections": "Missed badly. 30 of 44 got a value. The 16 that release under three times their relaxation energy were off by a median factor of 10, and by up to 10⁵. The other 14 were off by a median factor of about 6,000, and by up to 10¹⁰ or more, nearly all too low, as were all 7 at attractive centres.", "barriers": "Missed. The cross-sections' own had a value for only 11, which missed by 0.02 eV on average, or as much as their size. Of the 16 classical barriers on the curves, 8 were under 0.1 eV, and the rest were 0.12 to 2.3 eV. So a high barrier or a small cross-section here doesn't show that the real capture is slow."}, "known_error": "A random sample, of 69 levels of 25 defects, was repeated in HSE06 in a cell about twice as large, at one k-point. In gaps over 2 eV the levels moved by 0.3% of the gap on average, the relaxation energies by 1.5% of their mean and the barriers by 5% of theirs. In narrower gaps those were 1.3%, 7% and 27%, the last mostly in a few cases. Cross-sections typically moved under twofold, but at worst by over 10⁵ (in Ge). By the later, fuller set of those repeats, about one in nine distances between the minima, and one in seven Huang–Rhys factors, moved by 10% or more. Searching 26 crossings in all coordinates changed their barriers by about 20% of their mean, and lowered 5 by over 0.1 eV. In a small cell, VASP's HSE06 repeated 172 sums of the two relaxation energies to 0.3% of their mean in the wider gaps, and to 0.5% in the narrower. In one more it ended in another electronic state, and was 55% higher. A barrier that rests on an extended curve is rough. Searching 61 defects again, with three times the random moves, found a lower state at 7 of their 183 stable charges (4%).", "definitions": "Q is the mass-weighted distance along the straight line from the higher charge's minimum (x = 0) to the lower's (x = 1). A charge's relaxation energy is its energy at the other's structure above its own minimum. Its phonon energy is from the cell's curvature along Q about that minimum, and its Huang–Rhys factor counts the phonons in its relaxation. A barrier on the curves is the least classical energy at which the two states meet, with the carrier at its band's edge. Tunnelling or a crossing off the line can make a real activation energy far lower, and a repulsive centre's field adds to it. Marcus's is (released − λ)²/4λ, for the mean relaxation energy λ, where the two are within twofold. A capture is inverted if it releases more than the final charge's relaxation energy. Light's energies are vertical ones, between the level and that band's edge. They're given where they lie in the gap and both charges keep the carrier on the defect, and don't show that it glows. A width is at half height, for a Gaussian. It takes one vibration along the line for all those in the cell, and so is narrower than they would give wherever soft and stiff ones both take part. A cross-section is for direct capture by many phonons alone, into one final structure, and is the coefficient over √(3kT/m), with the density-of-states mass. It leaves out capture through excited or hydrogen-like states, other vibrations, Auger capture and light, so a real one can be far larger. The carrier is taken to be in its band, though many oxides trap holes by themselves. A host's atom between the sites, with an empty site beside it, has sometimes just swung aside by about 1 Å, with its bonds whole. A small v is a vacancy.", "notes_with_values_in_HSE06_unless_they_name_another_method": ["Some of these results are doubtful; see the notes after them."], "band_gap_eV": {"HSE06": 5.77, "DD-r²SCAN": 6.95, "HISS": 6.62, "r²SCAN": 4.99}, "level_above_valence_band_eV": {"HSE06": 0.65, "DD-r²SCAN": 0.85, "HISS": 0.93, "r²SCAN": -0.2}, "distance_between_the_minima_u½Å": {"HSE06": 4.07, "DD-r²SCAN": 4.04, "HISS": 4.12, "r²SCAN": 3.96}, "longest_move_of_an_atom_Å": {"HSE06": 0.77, "DD-r²SCAN": 0.76, "HISS": 0.77, "r²SCAN": 0.75}, "part_of_each_relaxation_energy_from_ions_beyond_the_cell_eV": 0.21, "states": [{"charge": 0, "net_spin_μB": 0, "structure_in_HSE06": "One Ge lies on a 4-fold site of Si, with 4 N at 1.79 to 1.93 Å. One Mg lies on a 4-fold site of Si, with 4 N at 1.91 to 2.10 Å. Those two atoms are 3.17 Å apart. Of the host's other atoms, these have drawn together: N–N from 2.91 to 1.56 Å.", "relaxation_is_a_rough_one_from_an_extended_curve_in": "r²SCAN", "relaxation_energy_eV": {"HSE06": 1.25, "DD-r²SCAN": 1.39, "HISS": 1.85, "r²SCAN": 1.66}, "phonon_energy_meV": {"HSE06": 87, "DD-r²SCAN": 84, "HISS": 92, "r²SCAN": 74}, "Huang_Rhys_factor": {"HSE06": 14.0, "DD-r²SCAN": 16.0, "HISS": 19.0, "r²SCAN": 21.0}}, {"charge": -1, "net_spin_μB": 1, "structure_in_HSE06": "One Ge lies on a 4-fold site of Si, with 4 N at 1.81 to 1.82 Å. One Mg lies on a 4-fold site of Si, with 4 N at 1.92 to 2.00 Å. Those two atoms are 3.23 Å apart.", "relaxation_energy_eV": {"HSE06": 3.81, "DD-r²SCAN": 4.14, "HISS": 4.36, "r²SCAN": 3.71}, "phonon_energy_meV": {"HSE06": 35, "DD-r²SCAN": 39, "HISS": 40, "r²SCAN": 35}, "Huang_Rhys_factor": {"HSE06": 100.0, "DD-r²SCAN": 100.0, "HISS": 110.0, "r²SCAN": 100.0}}], "electron_capture": {"reaction": "Ge_Si–Mg_Si(0) + e⁻ → Ge_Si–Mg_Si(-1)", "centre": "neutral", "energy_released_eV": {"HSE06": 5.11, "DD-r²SCAN": 6.1, "HISS": 5.7, "r²SCAN": 5.19}, "barrier_rests_on_an_extended_curve_in": "HISS and r²SCAN", "barrier_on_the_curves_eV": {"DD-r²SCAN": "not found, as the level stops moving", "HISS": "0.2 to 0.9, by where the extension begins", "r²SCAN": "0.3 to 0.9, by where the extension begins"}, "emitted_light_eV": {"HSE06": 1.3, "DD-r²SCAN": 1.96, "HISS": 1.34, "r²SCAN": 1.48}, "its_width_at_0_K_eV": {"HSE06": 0.76, "DD-r²SCAN": 0.87, "r²SCAN": 0.87}, "doubts_on_the_cross_section": "In HSE06 the curves cross close to the minimum at which the coupling was taken, where a coupling that is linear in the move vanishes, so the cross-section may be off tenfold or more, mostly by being too small.", "direct_multiphonon_cross_section_at_300_K_cm²": {"HSE06": 2.7e-19}, "in_HSE06": {"coupling_eV_per_u½Å": 0.054, "coupling_taken_at": "Ge_Si–Mg_Si(0)", "Sommerfeld_factor_at_300_K": 1.0, "coefficient_at_300_K_cm³_per_s": 3.8e-12, "cross_section_cm²": {"150 K": 3.3e-19, "450 K": 3.2e-19}, "its_activation_energy_near_300_K_eV": 0.0}}, "hole_capture": {"reaction": "Ge_Si–Mg_Si(-1) + h⁺ → Ge_Si–Mg_Si(0)", "centre": "attractive", "energy_released_eV": {"HSE06": 0.65, "DD-r²SCAN": 0.85, "HISS": 0.93, "r²SCAN": -0.2}, "barrier_rests_on_an_extended_curve_in": "HSE06, DD-r²SCAN and r²SCAN", "absorbed_light_that_frees_the_carrier_eV": {"HSE06": 4.47, "DD-r²SCAN": 4.99, "HISS": 5.29, "r²SCAN": 3.5}, "doubts_on_the_cross_section": "An attractive centre often captures much faster through its hydrogen-like states.", "direct_multiphonon_cross_section_at_300_K_cm²": {"HSE06": 8.6e-20, "DD-r²SCAN": 1.2e-17, "HISS": 5.6e-21, "r²SCAN": 1.1e-23}, "its_range_among_the_hybrids_in_decades": 3.3, "in_HSE06": {"coupling_eV_per_u½Å": 0.027, "coupling_taken_at": "Ge_Si–Mg_Si(0)", "Sommerfeld_factor_at_300_K": 21.0, "coefficient_at_300_K_cm³_per_s": 9.9e-13, "cross_section_cm²": {"150 K": 1.8e-24, "450 K": 4.8e-18}, "its_activation_energy_near_300_K_eV": 0.31}}, "agreement_between_methods": {"the_level_lies": {"in the gap's lower half": "HSE06, DD-r²SCAN and HISS", "outside the gap": "r²SCAN"}, "the_electron's_capture_is": {"inverted": "HSE06, DD-r²SCAN, HISS and r²SCAN"}, "the_hole's_capture_is": {"not inverted": "HSE06, DD-r²SCAN, HISS and r²SCAN"}, "range_of_λ_among_the_hybrids_as_percent_of_its_mean": 21}, "atoms_in_HSE06": {"orbital_that_takes_the_carrier": "By Löwdin's projections at x = 0.43 and one k-point, which can make like atoms differ, it has 45% on N6 (mostly p) and 33% on N8 (mostly p), and 5% on the half of the atoms that is furthest from the defect.", "bonds_and_near_distances_that_change_most_Å_from_0_to_-1": ["N6–N8 1.565 → 2.844", "Si2–N8 1.996 → 1.772", "Si1–N8 1.904 → 1.737", "Si4–N8 1.896 → 1.739", "Si3–N6 1.843 → 1.728", "N6–Ge1 1.925 → 1.823"], "columns": "atom | place at x = 0, in Å from the defect's middle | move to x = 1, in Å | moments at x = 0 and 1, in μB | Bader charges likewise", "nearest_atoms": ["Ge1 | -1.57 0.23 0.04 | -0.01 -0.01 -0.07 | 0.00 0.03 | 2.22 2.26", "Mg1 | 1.57 -0.23 -0.04 | 0.06 0.04 0.01 | 0.00 0.01 | 1.70 1.70", "N1 | -1.66 1.25 1.51 | 0.09 -0.06 -0.01 | 0.00 0.01 | -2.16 -2.15", "N2 | -1.53 1.15 -1.52 | -0.04 0.03 -0.04 | 0.00 0.01 | -2.12 -2.15", "N3 | -3.00 -0.89 -0.03 | -0.04 0.02 0.01 | 0.00 0.00 | -2.17 -2.19", "N4 | 2.38 -0.77 -1.68 | 0.01 0.01 -0.01 | 0.00 0.01 | -2.38 -2.38", "N5 | 2.46 -0.72 1.58 | -0.06 -0.04 0.06 | 0.00 0.01 | -2.38 -2.38", "N6 | -0.24 -0.98 0.74 | 0.03 -0.01 -0.77 | 0.00 0.66 | -1.38 -1.55", "N7 | 1.18 1.67 -0.04 | 0.03 0.02 0.01 | 0.00 0.00 | -2.38 -2.38", "Si1 | -1.61 0.22 2.85 | 0.10 -0.04 0.05 | 0.00 0.01 | 3.16 3.19", "Si2 | 1.59 -0.15 2.81 | -0.08 -0.04 0.08 | 0.00 0.00 | 3.15 3.19", "N8 | -0.18 -0.91 2.30 | 0.05 0.04 0.51 | 0.00 0.07 | -1.62 -2.34", "Si3 | -0.35 -2.70 0.09 | 0.00 -0.01 -0.12 | 0.00 0.04 | 3.16 3.19", "N9 | -0.11 -0.85 -2.84 | -0.01 -0.01 -0.04 | 0.00 0.07 | -2.39 -2.34", "N10 | -1.15 -3.30 1.46 | 0.00 0.16 -0.03 | 0.00 0.02 | -2.40 -2.39", "Si4 | -0.34 -2.71 2.84 | 0.02 0.12 0.03 | 0.00 0.01 | 3.16 3.19"]}, "curves_in_HSE06": {"columns": "x | Q in u½Å | the cell's energy in eV above its own minimum, of Ge_Si–Mg_Si(0) | of Ge_Si–Mg_Si(-1). Brackets mark a point that the curve leaves out, as one charge's electrons are changing their state there or before it, and a dash one that wasn't obtained.", "points": ["-0.31 | -1.27 | 2.681 | –", "-0.25 | -1.02 | 1.460 | (5.757)", "-0.18 | -0.74 | 0.624 | 4.913", "-0.14 | -0.57 | 0.334 | 4.568", "0.00 | 0.00 | 0.000 | 3.605", "0.14 | 0.58 | 0.173 | 2.494", "0.29 | 1.16 | 0.503 | 1.525", "0.43 | 1.74 | 0.817 | 0.861", "0.57 | 2.32 | 1.005 | 0.443", "0.71 | 2.90 | (1.053) | 0.189", "0.86 | 3.49 | (1.045) | 0.047", "1.00 | 4.07 | (1.043) | 0.000", "1.25 | 5.07 | (1.183) | 0.157", "1.48 | 6.01 | (1.586) | 0.621", "1.70 | 6.93 | (2.253) | 1.418", "1.93 | 7.86 | – | 2.620"]}, "host_crystal": {"primitive_cell_Å": ["0.0000 0.0000 -2.9061", "3.8027 -6.5865 0.0000", "-7.6055 0.0000 0.0000"], "supercell_matrix": [[0, 2, 1], [0, 1, -1], [-4, -1, 0]], "nearest_image_Å": 13.2, "means_over_directions_in_r²SCAN": {"optical_permittivity": 4.02, "static_permittivity": 7.75, "mean_longitudinal_optical_phonon_meV": 130}, "masses_of_one_band_and_valley_in_HSE06": {"electron": {"density_of_states": 0.71, "harmonic_mean": 0.47}, "hole": {"density_of_states": 1.0, "harmonic_mean": 0.96}}}, "notes_on_the_results": {"notes_with_values_in_HSE06_unless_they_name_another_method": ["At the other charge's structure Ge_Si–Mg_Si(0) has a lower electronic state than the one whose values are given: by 0.68 eV in HSE06 (net spin 2 μB), 0.93 eV in DD-r²SCAN (net spin 2 μB) and 1.03 eV in HISS (net spin 2 μB).", "In HSE06 the relaxation energy of Ge_Si–Mg_Si(0) is from a calculated point that the curves leave out, where the carrier has partly spread. The extended curve passes above it, at 2.06 eV, since the spreading lowers that point and the extension can overshoot, so the hole's barrier is rough.", "In HSE06, DD-r²SCAN, HISS and r²SCAN an atom moves by over 0.6 Å, so one straight vibration describes the change only roughly.", "In DD-r²SCAN the level stops moving along the line before it reaches the conduction band. An excited state, which an extended curve may follow, or other motions could still take it there, so this doesn't show that electrons are captured slowly.", "In DD-r²SCAN the relaxation energy of Ge_Si–Mg_Si(0) is from a calculated point that the curves leave out, where the carrier has partly spread. The extended curve passes above it, at 1.67 eV, since the spreading lowers that point and the extension can overshoot, so the hole's barrier is rough.", "In HISS and r²SCAN the range of the electron's barrier includes an extension from a point at which two orbitals seem to mix, which tends to be too high.", "In HISS the relaxation energy of Ge_Si–Mg_Si(0) is from a calculated point that the curves leave out, where the carrier has partly spread. The extended curve passes above it, at 2.22 eV, since the spreading lowers that point and the extension can overshoot.", "In HISS the carrier changes its orbital on the defect between the minima. The curves keep to one orbital, so barriers beyond that change are less sure.", "In r²SCAN the level lies outside the gap, so one of the two charges would give up its carrier to a band."]}, "run_times": ["HSE06 relaxation and search for lower electronic states in our DFT code, 3 runs (168 atoms): 19 to 38 s each on one H100.", "HSE06 in our DFT code: both charges' relaxations, the points of both curves, and the searches for lower electronic states (168 atoms): 195 s on one H100.", "HSE06 relaxation of the perfect supercell, and band edges in the primitive cell, in our DFT code (168 atoms): 27 s on one H200.", "HSE06 electron–phonon couplings with the band edges in our DFT code (168 atoms): 57 s on one H100.", "DD-r²SCAN in our DFT code: both charges' relaxations, the points of both curves, and the searches for lower electronic states (168 atoms): 243 s on one H100.", "DD-r²SCAN relaxation of the perfect supercell, and band edges in the primitive cell, in our DFT code (168 atoms): 17 s on one H200.", "HISS in our DFT code: both charges' relaxations, the points of both curves, and the searches for lower electronic states (168 atoms): 223 s on one H100.", "HISS relaxation of the perfect supercell, and band edges in the primitive cell, in our DFT code (168 atoms): 37 s on one H200.", "r²SCAN in our DFT code: both charges' relaxations, the points of both curves, and the searches for lower electronic states (168 atoms): 997 s on 32 vCPUs (Intel Xeon 6975P-C).", "r²SCAN relaxation of the perfect supercell, and band edges in the primitive cell, in our DFT code (168 atoms): 12 s on 32 vCPUs (AMD EPYC)."]}